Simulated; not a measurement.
{"formula": "Y5Mo2O12", "space_group": "C2", "property": "vacancy", "of": {"defect": "Mo vacancy", "charge": 0}, "method": {"name": "r²SCAN+U (U = 2.7 eV on Mo) supercell, relaxed in a fixed cell", "program": "dft"}, "notes": ["Those differ slightly, which adds to the error of any difference between the runs, and can by itself fail a check.", "Only the neutral defect was calculated, though in a crystal with a gap a charged one may cost less.", "An element's sites are numbered in the order in which the structure lists them.", "The remaining notes are on the crystal's structure and ground state.", "The gap in r²SCAN+U may be too narrow, but a U on Mo or W can also open a gap in a crystal that is really a metal.", "r²SCAN+U can choose the wrong magnetic order, or give one to a crystal that really has none.", "With a U, an order of the d orbitals can distort a crystal far more than it really does."], "structure": {"cell": {"a": 12.268, "b": 5.753, "c": 7.484, "beta": 107.96}, "sites": [["Y", "2a", 0, 0, 0], ["Y", "4c", 0.1864, 0.5042, 0.3231], ["Y", "4c", 0.1949, 0.4998, 0.861], ["Mo", "2b", 0, 0.2381, 0.5], ["Mo", "2b", 0, 0.7938, 0.5], ["O", "4c", 0.0003, 0.0137, 0.2972], ["O", "4c", 0.0004, 0.5124, 0.6831], ["O", "4c", 0.1535, 0.7502, 0.0728], ["O", "4c", 0.1562, 0.2539, 0.0774], ["O", "4c", 0.1589, 0.7503, 0.5816], ["O", "4c", 0.1684, 0.2654, 0.5835]], "relaxed_in": "r²SCAN+U (U = 2.7 eV on Mo)", "starting_structure": "a measured one from the Crystallography Open Database"}, "values": {"formation_energy_with_its_atom_put_in_its_element_eV": null, "element_as": null, "change_of_net_moment_muB": null}, "ground_state": {"method": "r²SCAN+U", "program": "dft", "energy_above_hull_meV_per_atom": 0, "magnetic_order": "ferromagnetic"}, "notes_on_the_results": {"notes": ["Its energy isn't settled. With the atom put back, the supercell doesn't return to the crystal's state, but stays 0.34 eV above it. In a supercell of 114 atoms that repeats every 11.8 Å, the calculation gave 3.26 eV for the vacancy on Mo2, against Mo's fitted energy. Relaxed again without the vacancy, the supercell stays 0.34 eV above the undistorted crystal, so the vacancy is set against the undistorted one, with only 0.05 eV taken off for that. The cell's net moment changed by −4.00 μB. A lone vacancy's energy in this crystal may be very different, so nothing here counts as a value. A learned potential (PET-OMat) gave DFT its first guess. Three further starting structures for DFT, on one of the sites, had a new bond or two between the vacancy's anions. Those gave no clearly lower form.", "The remaining notes are on the crystal's structure and ground state.", "The crystal's relaxation began in space group C2/m with 19 atoms in the primitive cell, and didn't keep that symmetry."]}, "run_times": {"this_property": ["The learned potential PET-OMat, relaxations of a supercell with a vacancy (113 atoms, 2 defect positions): 3.3 min on 16 vCPUs (AMD EPYC).", "r²SCAN+U relaxation in a fixed cell, 16 runs (9 k-points, spin-polarised): from 7.3 min (113 atoms, 10 steps) to 31 min (113 atoms, 18 steps) on 16 vCPUs (AMD EPYC), summing to 3.9 h.", "r²SCAN+U single point, 6 runs (spin-polarised): from 16 s (19 atoms, 54 k-points) to 10 min (113 atoms, 12 k-points) on 16 vCPUs (AMD EPYC), summing to 25 min.", "r²SCAN+U single point (114 atoms, 12 k-points, spin-polarised): 17 min on 16 vCPUs (AMD EPYC).", "Together these used 75 vCPU-hours.", "Its runs, timed or not, include those on the perfect crystal, but not any shared ones behind its element's energy."]}}